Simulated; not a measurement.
{"formula": "BaPt2Sn", "space_group": "Pmmn", "property": "electric field gradients and quadrupole couplings", "method": {"name": "r²SCAN", "program": "dft", "known_error": "These runs use's own PAW data, which differ from the ground state's."}, "notes": ["The gradients are for atoms at rest. Vzz is the tensor's principal value of largest size. A coupling is the size of eQVzz/h, for the isotope's tabulated quadrupole moment Q (Stone, IAEA, INDC(NDS)-0833, 2021).", "Spin–orbit coupling is left out, which can move the gradients at and beside Pt and Sn. In our tests it moved some heavy elements' by next to nothing, and Bi's in Bi₂Se₃ by over half.", "We haven't compared a gradient at Pt with measurement, so the known error doesn't cover it."], "caution": "Some of these results are doubtful; see the notes after them.", "structure": {"origin_choice": 2, "cell": {"a": 4.629, "b": 7.298, "c": 6.143}, "sites": [["Ba", "2a", 0.25, 0.25, 0.1341], ["Pt", "4e", 0.25, 0.0563, 0.6152], ["Sn", "2b", 0.25, 0.75, 0.3661]], "relaxed_in": "r²SCAN", "starting_structure": "a guess, made by putting other elements into a known structure and scaling its cell"}, "values": {"sites": {"Ba": {"Vzz_1e21_V_per_m2": -14.4, "asymmetry": 0.15, "isotope": "137Ba", "quadrupole_coupling_size_MHz": 82.2, "highest_NQR_line_MHz": 41.2}, "Pt": {"Vzz_1e21_V_per_m2": 27.9, "asymmetry": 0.03, "Vzz_axis": "at 78° to its shortest bond (to Sn)"}, "Sn": {"Vzz_1e21_V_per_m2": 10.5, "asymmetry": 0.44}}}, "ground_state": {"method": "r²SCAN", "program": "dft", "energy_above_hull_meV_per_atom": 46, "magnetic_order": "none"}, "notes_on_the_results": {"notes": ["Among the atoms of Pt, Vzz lies along 2 different directions.", "By Löwdin's projections in the DFT code, Pt's d orbitals hold 9.14 electrons, and dxy + dx²−y² − (dxz + dyz)/2 − dz² is −0.14, with z along the axis of Vzz. These counts move charge from anions to cations, so they compare only between sites with like neighbours, and to about 0.03 electron. A positive imbalance makes Vzz more positive, but uneven p orbitals, which aren't counted, often outweigh it.", "The gradient at Pt is what is left of large parts that cancel.", "At Ba and Sn, a coarser mesh of k-points may change the gradient by up to a quarter, or by 0.04 × 10²¹ V/m² where it is small.", "The remaining notes are on the crystal's structure and ground state.", "Another structure of this formula, one from Alexandria in space group Pnma, lies 20 meV per atom below the crystal."]}, "run_times": {"this_property": ["r²SCAN single point with electric field gradients (8 atoms, 1,872 k-points): 76 s on 4 vCPUs (Intel Xeon).", "r²SCAN single point with electric field gradients on a coarser k-mesh as a check (8 atoms, 924 k-points): 89 s on 4 vCPUs (Intel Xeon).", "r²SCAN single point (8 atoms, 420 k-points): 29 s on 4 vCPUs (AMD EPYC).", "Together these used 13 vCPU-minutes."]}}